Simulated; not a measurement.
{"formula": "K2RuF8", "space_group": "C2/m", "property": "refractive index and optical absorption", "method": {"name": "r²SCAN by independent particles, moved to HSE06's gap, without excitons, local fields, phonons or spin–orbit coupling", "program": "dft", "known_error": "We have no test on magnets, and in our tests on 54 other crystals with direct gaps over 1.2 eV, it missed the refractive index measured below the gap by 3% on average."}, "notes": ["In a magnet one shift for all transitions is crude, and those within an ion's own shell, which colour many such crystals, are missing.", "The onsets share the error of HSE06's gap. In our one test on a magnet of a 4d or 5d metal HSE06's gap was about 2 eV wider than the measured one, and in 44 magnetic insulators of 3d metals it missed by 0.7 eV on average.", "The remaining notes are on the crystal's structure and ground state.", "r²SCAN can choose the wrong magnetic order, or give one to a crystal that really has none."], "caution": "The crystal's structure or ground state is in some doubt; see the notes after the results.", "values": {"refractive_index_at_long_wavelengths": 1.54, "electronic_permittivity": 2.37, "refractive_index_at_589_nm": 1.57, "refractive_index_at_589_nm_by_polarisation": {"along b": 1.51, "at 21° from a": 1.54, "at 45° from c": 1.66}, "birefringence_at_long_wavelengths": 0.128, "birefringence_at_589_nm": 0.154, "abbe_number": 22, "onset_of_direct_absorption_at_1_per_μm_eV": 3.74, "onset_above_band_gap_eV": 0.19, "onset_of_direct_absorption_at_10_per_μm_eV": 4.94, "direct_absorption_at_589_nm_per_μm": 0, "efficiency_of_an_ideal_solar_cell_0.5_μm_thick_by_direct_absorption_percent": 0.6}, "structure": {"cell": {"a": 10.968, "b": 7.963, "c": 4.898, "beta": 113.78}, "sites": [["K", "4i", 0.3297, 0, 0.6931], ["Ru", "2a", 0, 0, 0], ["F", "4i", 0.1063, 0, 0.7855], ["F", "4i", 0.4301, 0, 0.2941], ["F", "8j", 0.1112, 0.165, 0.2495]], "relaxed_in": "r²SCAN", "starting_structure": "a calculated one from the Alexandria database"}, "ground_state": {"method": "r²SCAN", "program": "dft", "energy_above_hull_meV_per_atom": 31, "magnetic_order": "antiferromagnetic"}, "notes_on_the_results": {"notes": ["Every transition is moved up by 1.48 eV, which makes the least direct gap 3.56 eV, as in HSE06. That is also its band gap, to within 0.02 eV.", "The transition across r²SCAN's least direct gap is forbidden or nearly so: its Kane energy 2|p|²/m is under 0.01 eV. The first transition at that point whose mean Kane energy is 1 eV or more lies 1.43 eV higher.", "Some polarisation reaches 1 per μm at 3.56 eV, and each has done so by 3.94 eV. But they don't all reach it at once until 5.00 eV.", "Up to 11 eV, the mean ε₂, smoothed by 0.1 eV, has 7 peaks, of which the lowest in energy and the most prominent are 0.19 at 3.9 eV, 4.0 at 5.0 eV, 4.9 at 5.9 eV and 3.9 at 9.2 eV.", "The remaining notes are on the crystal's structure and ground state.", "Without a U, the gap in r²SCAN of a compound with moments on an open d shell can be several times too narrow.", "The ground state leaves out spin–orbit coupling, which is strong on Ru, and can change or remove the moments, and with them the order and any gap."]}, "run_times": {"this_property": ["HSE06 single point with band energies (22 atoms, 3×3×3 k-mesh, bands at 9 k-points, spin-polarised): 80 s on 16 vCPUs (Intel Xeon).", "r²SCAN single point with independent-particle optics (22 atoms, 112 k-points, 56-point k-mesh for the optics, 178 bands, k·p interpolation between the k-points, spin-polarised): 2.1 min on 16 vCPUs (Intel Xeon).", "r²SCAN single point with independent-particle optics (22 atoms, 112 k-points, 1 k-point for the optics, 44 empty bands, spin-polarised): 71 s on 16 vCPUs (Intel Xeon).", "Together these used 74 vCPU-minutes."]}}